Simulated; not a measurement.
{"formula": "Cu2HgSiTe2Se2", "space_group": "C2", "property": "self-trapping of a carrier as a small polaron", "of": {"carrier": "electron"}, "method": {"name": "r²SCAN+rVV10 supercell at one k-point, searched from several distortions in PBEsol, with the carrier's self-interaction avoided by taking its energy from an orbital of the distorted, neutral cell and its forces from a run with a twentieth of it", "program": "VASP 6.6.1, with our DFT code for the permittivities", "known_error": "In 34 cases in oxides and halides, of which only three were free holes, it agreed with measurement on whether a carrier traps itself."}, "notes": ["A starting distortion around a single atom was calculated for Hg, and for no other element.", "Only a few of the crystal's bonds and sites were distorted, so a trap elsewhere isn't ruled out.", "The values leave out spin–orbit coupling.", "The remaining notes are on the crystal's structure and ground state.", "r²SCAN+rVV10 puts Cu's and Ag's filled d levels too high, so such a compound's gap is typically 0.6 to 1.1 eV too narrow, and can close."], "structure": {"cell": {"a": 12.661, "b": 5.932, "c": 5.909, "beta": 116.7}, "sites": [["Cu", "4c", 0.2499, 0, 0.2774], ["Hg", "2a", 0, 0.507, 0], ["Si", "2b", 0, 0.0332, 0.5], ["Te", "4c", 0.1391, 0.7859, 0.8607], ["Se", "4c", 0.1297, 0.2366, 0.4011]], "relaxed_in": "r²SCAN+rVV10", "starting_structure": "a calculated one from the Open Quantum Materials Database"}, "values": {"trapping_energy_eV": 0.0}, "ground_state": {"method": "r²SCAN+rVV10", "program": "our DFT code", "energy_above_hull_meV_per_atom": 31, "magnetic_order": "none"}, "notes_on_the_results": {"notes": ["The supercell has 48 atoms, and its images lie 11.0 Å apart. In that cell, at one mean-value k-point, away from Γ, VASP relaxed one starting distortion with PBEsol, in which it never bound the electron, and then that one with r²SCAN+rVV10. In r²SCAN+rVV10, at that k-point, the undistorted cell's lowest empty orbital is 31% on Hg, 28% on Se, 22% on Te, 12% on Cu and 7% on Si, counting only what lies within spheres about the atoms, which would miss much of it if it is s-like.", "No self-trapped electron was found. From the likeliest starting structure it spread too far to count as localised in both functionals, even when the forces that it exerts on the atoms were artificially increased. So the trapping energy is given as 0. A large polaron, wider than the cell, isn't ruled out."]}, "run_times": {"this_property": ["Our DFT code, r²SCAN single point, 2 runs (8 atoms): 9 s (48 k-points) and 23 s (200 k-points) on 4 vCPUs (AMD EPYC).", "Our DFT code, r²SCAN single point with band energies (8 atoms, 135 k-points, bands at 172 k-points): 20 s on 16 vCPUs (AMD EPYC).", "Our DFT code, r²SCAN single point with band energies (8 atoms, 135 k-points, bands at 5 k-points): 14 s on 4 vCPUs (AMD EPYC).", "Our DFT code, r²SCAN DFPT permittivity and Born charges with their ground state (8 atoms, 50 k-points): 7.2 min on 4 vCPUs (AMD EPYC 9R45).", "Our DFT code, r²SCAN DFPT Γ-point phonons with their ground state (8 atoms, 50 k-points): 57 min on 4 vCPUs (Intel Xeon 6975P-C)."]}}